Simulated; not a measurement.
{"formula": "Ta3W", "space_group": "P2/m", "property": "electric field gradients and quadrupole couplings", "method": {"name": "r²SCAN", "program": "dft", "known_error": "In our tests on 74 crystals, 83 quadrupole couplings of various elements lay typically 10% from the measured ones, and within 25% four times in five, though small ones can be far off."}, "notes": ["The gradients are for atoms at rest. Vzz is the tensor's principal value of largest size. A coupling is the size of eQVzz/h, for the isotope's tabulated quadrupole moment Q (Stone, IAEA, INDC(NDS)-0833, 2021). A site's number counts its element's sites in the structure's order.", "Spin–orbit coupling is left out, which can move the gradients at and beside Ta and W. In our tests it moved some heavy elements' by next to nothing, and Bi's in Bi₂Se₃ by over half.", "We haven't compared a gradient at W with measurement, so the known error doesn't cover it."], "caution": "Some of these results are doubtful; see the notes after them.", "values": {"sites": {"Ta1": {"Vzz_1e21_V_per_m2": -7.84, "asymmetry": 0.05, "Vzz_axis": "at 17° to its shortest bond (to W)", "isotope": "181Ta", "quadrupole_coupling_size_MHz": 601, "highest_NQR_line_MHz": 129}, "Ta2": {"Vzz_1e21_V_per_m2": 4.59, "asymmetry": 0.79, "Vzz_axis": "at 85° to its shortest bond (to W)", "isotope": "181Ta", "quadrupole_coupling_size_MHz": 352, "highest_NQR_line_MHz": 70.4}, "W": {"Vzz_1e21_V_per_m2": -2.7, "asymmetry": 0.17}}}, "structure": {"cell": {"a": 2.842, "b": 4.609, "c": 5.402, "beta": 100.31}, "sites": [["Ta", "1a", 0, 0, 0], ["Ta", "2n", 0.2647, 0.5, 0.7461], ["W", "1g", 0.5, 0, 0.5]], "relaxed_in": "r²SCAN", "starting_structure": "a calculated one from the Alexandria database"}, "ground_state": {"method": "r²SCAN", "program": "dft", "energy_above_hull_meV_per_atom": 28, "magnetic_order": "none"}, "notes_on_the_results": {"notes": ["By Löwdin's projections, Ta1's d orbitals hold 4.11 electrons, and dxy + dx²−y² − (dxz + dyz)/2 − dz² is +0.02, with z along the axis of Vzz; Ta2's d orbitals hold 4.14 electrons, and dxy + dx²−y² − (dxz + dyz)/2 − dz² is −0.01, with z along the axis of Vzz. These counts move charge from anions to cations, so they compare only between sites with like neighbours, and to about 0.03 electron. A positive imbalance makes Vzz more positive, but uneven p orbitals, which aren't counted, often outweigh it.", "At W, a coarser mesh of k-points may change the gradient by up to a quarter, or by 0.04 × 10²¹ V/m² where it is small.", "The remaining notes are on the crystal's structure and ground state.", "The crystal lies 28 meV per atom above another structure of this formula, one from Alexandria in space group Immm."]}, "run_times": {"this_property": ["r²SCAN single point with electric field gradients, 2 runs (4 atoms): 12 s (5,808 k-points) and 31 s (13,872 k-points) on 16 vCPUs (AMD EPYC).", "r²SCAN single point (4 atoms, 3,040 k-points): 12 s on 16 vCPUs (AMD EPYC).", "Together these used 15 vCPU-minutes."]}}